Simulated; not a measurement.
{"formula": "Ba2GaSn6", "space_group": "Fm-3m", "property": "optical response and colour of a metal", "method": {"name": "r²SCAN", "program": "dft", "known_error": "In our tests on 21 metals, its reflectance near 633 nm missed the measured one by 4 percentage points in the median, but by 19 to 28 in copper, TiN and AuAl₂, and in an earlier test by 38 in VN."}, "notes": ["The spectrum is that of independent particles, without local fields or spin–orbit coupling. The free electrons' damping isn't calculated, but taken as 0.1 eV. The transitions between bands are smeared by 0.1 eV, and their lifetimes, which would smooth peaks and dips, are left out.", "A reflectance is a flat surface's at normal incidence, and the colour is that of its mirror reflection in daylight. They and ε are means over polarisations. The film is free-standing and has that mean ε, and the sunlight is AM1.5G. The sphere is far smaller than the wavelength, and a value for a range is a mean over photon energy. The dip is the lowest clear local minimum from 390 to 750 nm, and its place is only rough.", "The lowest plasmon is taken as the first energy at which ε₁ rises through zero with an ε₂ under 2, or under 5 if that zero is sharp. The strongest peak of energy loss can lie far higher. Over 8 eV ε₁ often grazes zero, so the plasmon can be many eV wide, and another zero could have counted. Its energy hasn't been tested against measurement.", "The remaining notes are on the crystal's structure and ground state.", "r²SCAN puts grey tin, the reference for Sn, about 0.1 eV per atom too far below white tin, the metal (against the real difference in Mehl et al., arXiv:2010.07168). So a metal's formation energy can be about 0.1 eV too high for each Sn atom, as our fit to measured intermetallics also finds, with a wide scatter. That changes its energy above the hull only where elemental Sn is a competing phase."], "values": {"unscreened_plasma_energy_of_free_electrons_eV": 3.27, "lowest_plasmon_eV": 11.78, "interband_onset_eV": null, "reflectance_percent": {"450 nm": 64, "550 nm": 63, "633 nm": 60, "650 nm": 60}, "permittivity_at_633_nm": {"ε1": -2.2, "ε2": 28}, "dip_in_reflectance": {"wavelength_nm": 660, "reflectance_percent": 60}, "interband_ε2": {"0.5 eV": 44, "0.75 eV": 58, "1 eV": 69, "1.25 eV": 44, "1.5 eV": 28, "2 eV": 29, "3 eV": 14, "5 eV": 4.3}, "plasmonic_quality_−ε1/ε2_at_633_nm": 0.08, "colour_CIELAB": {"L*": 84, "a*": -1, "b*": -1, "C*": 1}, "sunlight_absorbed_by_an_opaque_piece_percent": 35, "daylight_through_a_10_nm_film_percent": 16, "absorption_of_a_small_sphere_in_water_um2_per_um3": {"400 to 700 nm": 12, "700 to 1350 nm": 3.9}, "mean_interband_ε2_from_800_to_2500_nm": 51}, "structure": {"cell": {"a": 10.397}, "sites": [["Ba", "8c", 0.25, 0.25, 0.25], ["Ga", "4a", 0, 0, 0], ["Sn", "24e", 0.2872, 0, 0]], "relaxed_in": "r²SCAN", "starting_structure": "a calculated one from the Alexandria database"}, "ground_state": {"method": "r²SCAN", "program": "dft", "energy_above_hull_meV_per_atom": 125, "magnetic_order": "none"}, "notes_on_the_results": {"notes": ["The mean ε₁ first rises through zero at 0.43 eV, but with an ε₂ of 57 that is too damped to count as a plasmon. The lowest zero that is sharp, or has little loss, is the plasmon at 11.78 eV.", "Up to 8 eV, the mean ε₂ of the transitions between bands has a local peak of 79 at 0.9 eV. It is already over 1 at 0.3 eV, the lowest energy that is looked at, so no onset is given. A clear window, in which it stays under 1 just above the plasmon, is looked for only where the plasmon lies under 5 eV.", "The absorption of a small sphere of it in water has no strong, clear peak between 0.5 and 5 eV, but rises to 123 μm² per μm³ by 5 eV. The sphere's plasmon needs ε₁ near −3.5 and a small ε₂."]}, "run_times": {"this_property": ["r²SCAN single point with independent-particle optics (9 atoms, 6×6×6 k-mesh, 145 bands, k·p interpolation between the k-points): 69 s on 4 vCPUs (AMD EPYC)."]}}